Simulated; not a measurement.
{"formula": "Sr2YTaO6", "space_group": "Fm-3m", "property": "spin–orbit splittings at the band edges", "method": {"name": "r²SCAN with spin–orbit coupling", "program": "dft", "known_error": "In our tests on 11 semiconductors with no atom heavier than tellurium, r²SCAN's split-off energies were typically 5% under the measured ones (in Carrier and Wei, arXiv:cond-mat/0403409), while its gaps are usually too narrow, and its spin splittings have had only one test against measurement (Sakano et al., arXiv:1205.3005)."}, "notes": ["The bands, and so the gap, were made self-consistent with spin–orbit coupling, with no atom moved.", "The crystal has an inversion, which with time reversal keeps every level twofold, so no band's spins are split.", "The remaining notes are on the crystal's structure and ground state.", "In a wide-gap oxide of Ti, V, Nb, Ta, Mo or W, the gap in r²SCAN is typically 0 to 15% below the measured edge of absorption, by our tests."], "caution": "Some of these results are doubtful; see the notes after them.", "structure": {"cell": {"a": 8.344}, "sites": [["Sr", "8c", 0.25, 0.25, 0.25], ["Y", "4a", 0, 0, 0], ["Ta", "4b", 0.5, 0.5, 0.5], ["O", "24e", 0.2631, 0, 0]], "relaxed_in": "r²SCAN", "starting_structure": "a guess, made by putting other elements into another crystal's structure, and relaxing or resizing it with learned potentials"}, "values": {"r²SCAN_gap_without_the_coupling_eV": 4.06, "r²SCAN_gap_with_the_coupling_eV": 3.98, "valence_top_at": "Γ", "conduction_bottom_at": "Γ", "valence_spin_splitting_meV": 0, "valence_spin_splitting_coefficient_α_eV_Å": 0, "conduction_split_off_energy_eV": 0.26, "conduction_spin_splitting_meV": 0, "conduction_spin_splitting_coefficient_α_eV_Å": 0}, "measured": ["Measured on Sr2YTaO6 (P21/c): band gap 4.7 eV (powder, diffuse reflectance).", "Measured on Sr2YTaO6 (P21/c): optical gap 4.7 eV (at room temperature, from the onset of optical absorption)."], "ground_state": {"method": "r²SCAN", "program": "dft", "energy_above_hull_meV_per_atom": 67, "magnetic_order": "none"}, "notes_on_the_results": {"notes": ["Without the coupling, the valence edge at Γ is a threefold level. With it, the second pair of levels there lies under 1 meV lower than the first, and the third 18 meV lower. The closest fit to one threefold level has a split-off energy of 18 meV. That doesn't count as a value, since without the coupling another level lies 318 meV lower, and the coupling here may be strong enough to mingle the two.", "Without the coupling, the conduction edge at Γ is a threefold level. With it, the edge there is fourfold, counting spins, and a twofold level lies 259 meV higher, which is the split-off energy.", "The remaining notes are on the crystal's structure and ground state.", "The crystal lies 67 meV per atom above another structure of this formula, a measured one (COD 2100266) in space group P2_1/c."]}, "run_times": {"this_property": ["r²SCAN+SOC single point with band energies (10 atoms, 4×4×4 k-mesh, with a search for the band edges over many further k-points): 5 s on 16 vCPUs (AMD EPYC)."]}}